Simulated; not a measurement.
{"material": "Tl(0001) on HfO₂(111) (baddeleyite structure)", "family": "metal films on oxides and halides", "design": {"metal": "Tl(0001)", "substrate": "HfO2(111)"}, "interface": "Tl(0001) on HfO₂(111) (baddeleyite structure)", "metal_structure": "hcp", "model": "A clean film on a clean face, at 0 K. It is strained to a common cell with at least six of its atoms to a layer, and never to a smaller one or a multiple of that, even where the two lattices match, so it usually meets the face at many different sites. The work of adhesion is the work to part them, or twice the metal's surface energy if that is less. The contact angle follows from it by the Young–Dupré equation.", "method": "r²SCAN+rVV10 with PAW at 450 eV, in the DFT code. The learned potential PET-MAD searched for the face's reconstruction and the film's placing, and DFT relaxed the lowest that it found, with the ceramic's lower half held and the film's outer layers rigid. There is no dipole correction. Each material's crystal and surface energy, and an insulator's band edges, were calculated once beforehand, and aren't among this design's timed runs.", "check_against_measurements": {"summary": "The work of adhesion was compared with published wetting, mostly read at second hand (Harding 1970, Ogino 1973, Li 1992, Gladkikh 2015, and others). Nearly all is of liquid drops, whose works were divided by 0.78, the median ratio of the liquids' measured tensions to the calculated surface energies. On 46 pairs, changes were 0.73 J/m² off, against 0.84 for predicting none, but changes of substrate alone were no better than predicting none, and Fe, Co and Ni on silica came out about 1 J/m² too low. So the least change is supported only for a change of metal. A single contact angle, fitted to all pairs, does better, at 0.60. Pairs that reacted in the laboratory were left out, though some are allowed here, such as Ti on MgO. The angle was not scored, and the height and the barrier are unchecked. Three pairs that were found later, on Y₂O₃ and BaTiO₃, were missed by 0.4 to 0.6 J/m², and leave those figures nearly as they are. Only 16 of the listed crystals were compared, so the rest are unchecked, as are films of Sb, Bi and compounds.", "properties": {"work of adhesion": {"bar": "missed, with an error in a change of 0.73 J/m² where at most 0.45 was allowed, and 73% of signs right where 80% were needed", "least_change_taken_as_resolved": "0.8 J/m²"}}, "failed": {"a work of adhesion's change between two substrates": "an error in a change of 0.68 J/m², against a bar of 0.45 and 0.60 for predicting no change"}}, "work_of_adhesion_J_per_m2": 0.47, "work_to_part_J_per_m2": 0.47, "work_to_part_before_sides_relax_J_per_m2": 0.5, "work_to_part_by_PET_MAD_J_per_m2": 0.26, "given_back_as_sides_relax_J_per_m2": {"film": 0.01, "ceramic": 0.02}, "contact_angle_degrees": 90, "metal_surface_energy_J_per_m2": 0.47, "ceramic_surface_energy_mean_of_both_faces_J_per_m2": 1.7, "first_layer_above_highest_ceramic_atom_angstrom": 2.41, "first_layer_to_nearest_ceramic_atom": {"Tl–O": {"least_angstrom": 2.56, "mean_angstrom": 2.96, "film_atoms": 14, "film_atoms_near_the_least": 7, "near_means_within_angstrom": 0.35}, "Tl–Hf": {"least_angstrom": 3.68, "mean_angstrom": 3.85, "film_atoms": 14, "film_atoms_near_the_least": 14, "near_means_within_angstrom": 0.35}}, "in_the_top_angstrom_of_a_cell_of_the_bare_face": "4 O and 1 Hf", "area_angstrom2": 146.1, "film_principal_strains": [0.0417, -0.0497], "angle_as_laid_between_film_shortest_in_plane_bond_and_face_shortest_repeat_degrees": 0.0, "k_mesh": [4, 2, 1], "electron_barrier_with_HSE06_edges_eV": 1.26, "ceramic_HSE06_gap_on_its_mesh_eV": 5.71, "barrier_range_over_the_middle_atoms_eV": 0.97, "barrier_definition": "The bulk's HSE06 conduction edge, lined up on the electrostatic potential at the slab's middle atoms, less the slab's r²SCAN+rVV10 Fermi level. The range is the span of those atoms' line-ups. That span is between single sites of a thin, relaxed slab, and isn't the mean's error. In 173 test designs the innermost atoms alone moved the mean by at most about 0.25 eV.", "bulk_HSE06_and_r2SCAN_edges_seconds_on_16_CPUs": 60, "crystals": ["HfO₂ is indexed in P21/c, with a = 5.092 Å, b = 5.184 Å, c = 5.259 Å, β = 99.3°, as DFT relaxed it."], "structure_relaxed_by_PET_MAD": {"cell_angstrom": [[7.267, 0.0, 0.0], [-2.037, 20.106, 0.0], [0.0, 0.0, 29.984]], "elements": ["O", "O", "O", "O", "O", "O", "O", "O", "O", "O", "O", "O", "Hf", "Hf", "Hf", "Hf", "Hf", "Hf", "Hf", "Hf", "Hf", "Hf", "Hf", "Hf", "O", "O", "O", "O", "O", "O", "O", "O", "O", "O", "O", "O", "O", "O", "O", "O", "O", "O", "O", "O", "O", "O", "O", "O", "Hf", "Hf", "Hf", "Hf", "Hf", "Hf", "Hf", "Hf", "Hf", "Hf", "Hf", "Hf", "O", "O", "O", "O", "O", "O", "O", "O", "O", "O", "O", "O", "O", "O", "O", "O", "O", "O", "O", "O", "O", "O", "O", "O", "Hf", "Hf", "Hf", "Hf", "Hf", "Hf", "Hf", "Hf", "Hf", "Hf", "Hf", "Hf", "O", "O", "O", "O", "O", "O", "O", "O", "O", "O", "O", "O", "Tl", "Tl", "Tl", "Tl", "Tl", "Tl", "Tl", "Tl", "Tl", "Tl", "Tl", "Tl", "Tl", "Tl", "Tl", "Tl", "Tl", "Tl", "Tl", "Tl", "Tl", "Tl", "Tl", "Tl", "Tl", "Tl", "Tl", "Tl", "Tl", "Tl", "Tl", "Tl", "Tl", "Tl", "Tl", "Tl", "Tl", "Tl", "Tl", "Tl", "Tl", "Tl", "Tl", "Tl", "Tl", "Tl", "Tl", "Tl", "Tl", "Tl", "Tl", "Tl", "Tl", "Tl", "Tl", "Tl"], "positions_angstrom": [[3.306, 3.54, 5.5], [0.205, 10.242, 5.5], [4.37, 16.944, 5.5], [6.206, 2.864, 5.762], [3.104, 9.566, 5.762], [0.003, 16.268, 5.762], [1.013, 5.406, 5.832], [5.178, 12.108, 5.832], [2.077, 18.809, 5.832], [4.812, 6.222, 6.024], [1.711, 12.924, 6.024], [-1.39, 19.626, 6.024], [2.962, 5.24, 6.432], [-0.14, 11.941, 6.432], [4.026, 18.643, 6.432], [6.527, 4.831, 6.506], [3.426, 11.533, 6.506], [0.325, 18.235, 6.506], [4.325, 2.302, 6.684], [1.224, 9.004, 6.684], [5.389, 15.706, 6.684], [0.366, 1.568, 6.77], [4.532, 8.27, 6.77], [1.431, 14.972, 6.77], [5.73, 0.674, 7.08], [2.629, 7.376, 7.08], [-0.473, 14.078, 7.08], [2.417, 1.566, 7.152], [-0.684, 8.268, 7.152], [3.481, 14.97, 7.152], [4.611, 4.088, 7.614], [1.51, 10.79, 7.614], [-1.591, 17.492, 7.614], [0.294, 3.426, 7.744], [4.459, 10.128, 7.744], [1.358, 16.83, 7.744], [-0.493, 5.786, 8.302], [3.672, 12.488, 8.302], [0.571, 19.19, 8.302], [2.439, 5.121, 8.471], [-0.662, 11.823, 8.471], [3.503, 18.525, 8.471], [0.431, 0.906, 8.705], [4.596, 7.608, 8.705], [1.495, 14.31, 8.705], [4.34, 1.838, 8.887], [1.239, 8.54, 8.887], [5.405, 15.242, 8.887], [2.438, 0.87, 9.251], [-0.664, 7.572, 9.251], [3.502, 14.274, 9.251], [5.83, 0.379, 9.336], [2.729, 7.081, 9.336], [-0.372, 13.783, 9.336], [0.58, 4.411, 9.484], [4.746, 11.113, 9.484], [1.645, 17.815, 9.484], [3.981, 3.916, 9.604], [0.881, 10.622, 9.602], [5.046, 17.319, 9.605], [2.131, 2.945, 9.97], [6.298, 9.646, 9.969], [3.194, 16.347, 9.971], [5.991, 3.888, 10.172], [2.89, 10.587, 10.174], [-0.211, 17.292, 10.177], [0.876, 6.362, 10.371], [5.044, 13.061, 10.369], [1.942, 19.766, 10.373], [3.8, 5.708, 10.554], [0.702, 12.41, 10.551], [4.863, 19.11, 10.553], [6.115, 1.362, 11.121], [3.011, 8.06, 11.126], [-0.091, 14.766, 11.122], [1.802, 0.707, 11.243], [5.968, 7.41, 11.248], [2.87, 14.109, 11.246], [4.005, 3.252, 11.762], [0.901, 9.95, 11.762], [5.066, 16.648, 11.764], [0.715, 4.116, 11.798], [4.88, 10.812, 11.794], [1.781, 17.519, 11.803], [6.06, 3.204, 12.085], [2.954, 9.913, 12.09], [-0.145, 16.615, 12.095], [2.112, 2.501, 12.149], [6.274, 9.215, 12.14], [3.168, 15.91, 12.148], [5.144, 20.064, 12.322], [4.07, 6.66, 12.326], [0.963, 13.371, 12.327], [0.363, 6.236, 12.388], [4.538, 12.939, 12.392], [1.436, 19.648, 12.399], [5.796, 5.278, 12.831], [2.699, 11.97, 12.834], [-0.407, 18.684, 12.83], [2.306, 6.108, 13.067], [-0.794, 12.81, 13.054], [3.382, 19.52, 13.068], [0.232, 1.923, 13.109], [4.394, 8.623, 13.11], [1.292, 15.325, 13.108], [3.114, 1.24, 13.381], [0.01, 7.941, 13.38], [4.17, 14.635, 13.387], [1.965, 22.773, 15.957], [5.596, 22.834, 16.047], [3.769, 25.704, 16.125], [1.977, 28.6, 16.006], [7.463, 25.71, 15.925], [5.614, 28.571, 15.902], [3.776, 31.442, 16.106], [1.912, 34.36, 15.973], [7.426, 31.456, 15.951], [5.548, 34.288, 16.08], [3.716, 37.165, 15.994], [3.788, 19.91, 15.945], [7.301, 37.171, 16.154], [7.411, 19.96, 16.123], [2.08, 20.374, 18.925], [5.683, 20.418, 18.973], [3.829, 23.262, 18.955], [1.979, 26.125, 18.961], [7.505, 23.246, 18.926], [5.654, 26.11, 18.933], [3.792, 28.971, 18.935], [1.929, 31.856, 18.934], [7.419, 28.994, 18.949], [5.595, 31.855, 18.933], [3.734, 34.731, 18.941], [1.937, 37.626, 18.928], [7.37, 34.755, 18.969], [5.506, 37.623, 18.957], [2.02, 22.55, 21.726], [5.654, 22.55, 21.726], [3.806, 25.422, 21.726], [1.957, 28.294, 21.726], [7.439, 25.422, 21.726], [5.591, 28.294, 21.726], [3.743, 31.166, 21.726], [1.894, 34.039, 21.726], [7.376, 31.166, 21.726], [5.528, 34.039, 21.726], [3.68, 36.911, 21.726], [3.868, 19.677, 21.726], [7.313, 36.911, 21.726], [7.502, 19.677, 21.726], [2.041, 20.635, 24.484], [5.675, 20.635, 24.484], [3.827, 23.507, 24.484], [1.978, 26.379, 24.484], [7.46, 23.507, 24.484], [5.612, 26.379, 24.484], [3.764, 29.252, 24.484], [1.915, 32.124, 24.484], [7.397, 29.252, 24.484], [5.549, 32.124, 24.484], [3.701, 34.996, 24.484], [1.852, 37.868, 24.484], [7.334, 34.996, 24.484], [5.486, 37.868, 24.484]]}, "structure_relaxed_by_DFT": {"cell_angstrom": [[7.267, 0.0, 0.0], [-2.037, 20.106, 0.0], [0.0, 0.0, 29.984]], "elements": ["O", "O", "O", "O", "O", "O", "O", "O", "O", "O", "O", "O", "Hf", "Hf", "Hf", "Hf", "Hf", "Hf", "Hf", "Hf", "Hf", "Hf", "Hf", "Hf", "O", "O", "O", "O", "O", "O", "O", "O", "O", "O", "O", "O", "O", "O", "O", "O", "O", "O", "O", "O", "O", "O", "O", "O", "Hf", "Hf", "Hf", "Hf", "Hf", "Hf", "Hf", "Hf", "Hf", "Hf", "Hf", "Hf", "O", "O", "O", "O", "O", "O", "O", "O", "O", "O", "O", "O", "O", "O", "O", "O", "O", "O", "O", "O", "O", "O", "O", "O", "Hf", "Hf", "Hf", "Hf", "Hf", "Hf", "Hf", "Hf", "Hf", "Hf", "Hf", "Hf", "O", "O", "O", "O", "O", "O", "O", "O", "O", "O", "O", "O", "Tl", "Tl", "Tl", "Tl", "Tl", "Tl", "Tl", "Tl", "Tl", "Tl", "Tl", "Tl", "Tl", "Tl", "Tl", "Tl", "Tl", "Tl", "Tl", "Tl", "Tl", "Tl", "Tl", "Tl", "Tl", "Tl", "Tl", "Tl", "Tl", "Tl", "Tl", "Tl", "Tl", "Tl", "Tl", "Tl", "Tl", "Tl", "Tl", "Tl", "Tl", "Tl", "Tl", "Tl", "Tl", "Tl", "Tl", "Tl", "Tl", "Tl", "Tl", "Tl", "Tl", "Tl", "Tl", "Tl"], "positions_angstrom": [[3.306, 3.54, 5.5], [0.205, 10.242, 5.5], [4.37, 16.944, 5.5], [6.206, 2.864, 5.762], [3.104, 9.566, 5.762], [0.003, 16.268, 5.762], [1.013, 5.406, 5.832], [5.178, 12.108, 5.832], [2.077, 18.809, 5.832], [4.812, 6.222, 6.024], [1.711, 12.924, 6.024], [-1.39, 19.626, 6.024], [2.962, 5.24, 6.432], [-0.14, 11.941, 6.432], [4.026, 18.643, 6.432], [6.527, 4.831, 6.506], [3.426, 11.533, 6.506], [0.325, 18.235, 6.506], [4.325, 2.302, 6.684], [1.224, 9.004, 6.684], [5.389, 15.706, 6.684], [0.366, 1.568, 6.77], [4.532, 8.27, 6.77], [1.431, 14.972, 6.77], [5.73, 0.674, 7.08], [2.629, 7.376, 7.08], [-0.473, 14.078, 7.08], [2.417, 1.566, 7.152], [-0.684, 8.268, 7.152], [3.481, 14.97, 7.152], [4.611, 4.088, 7.614], [1.51, 10.79, 7.614], [-1.591, 17.492, 7.614], [0.294, 3.426, 7.744], [4.459, 10.128, 7.744], [1.358, 16.83, 7.744], [-0.493, 5.786, 8.302], [3.672, 12.488, 8.302], [0.571, 19.19, 8.302], [2.439, 5.121, 8.471], [-0.662, 11.823, 8.471], [3.503, 18.525, 8.471], [0.431, 0.906, 8.705], [4.596, 7.608, 8.705], [1.495, 14.31, 8.705], [4.34, 1.838, 8.887], [1.239, 8.54, 8.887], [5.405, 15.242, 8.887], [2.438, 0.87, 9.251], [-0.664, 7.572, 9.251], [3.502, 14.274, 9.251], [5.83, 0.379, 9.336], [2.729, 7.081, 9.336], [-0.372, 13.783, 9.336], [0.58, 4.411, 9.484], [4.746, 11.113, 9.484], [1.645, 17.815, 9.484], [3.987, 3.912, 9.628], [0.886, 10.617, 9.63], [5.053, 17.315, 9.633], [2.12, 2.944, 9.946], [6.288, 9.645, 9.948], [3.184, 16.348, 9.946], [5.992, 3.881, 10.144], [2.89, 10.582, 10.142], [-0.209, 17.287, 10.148], [0.875, 6.359, 10.349], [5.042, 13.062, 10.349], [1.939, 19.767, 10.353], [3.809, 5.71, 10.524], [0.708, 12.412, 10.524], [4.87, 19.115, 10.526], [6.131, 1.369, 11.087], [3.025, 8.069, 11.084], [-0.077, 14.773, 11.087], [1.813, 0.711, 11.215], [5.983, 7.412, 11.218], [2.882, 14.116, 11.216], [4.01, 3.223, 11.698], [0.91, 9.926, 11.704], [5.074, 16.631, 11.698], [0.696, 4.1, 11.753], [4.862, 10.803, 11.743], [1.762, 17.508, 11.752], [6.058, 3.194, 12.088], [2.962, 9.904, 12.089], [-0.141, 16.604, 12.101], [2.108, 2.502, 12.14], [6.275, 9.217, 12.145], [3.172, 15.912, 12.147], [5.154, 20.05, 12.318], [4.086, 6.656, 12.311], [0.984, 13.36, 12.318], [0.353, 6.22, 12.373], [4.534, 12.928, 12.381], [1.427, 19.627, 12.388], [5.759, 5.272, 12.751], [2.665, 11.979, 12.752], [-0.438, 18.684, 12.756], [2.309, 6.094, 12.963], [-0.788, 12.791, 12.964], [3.378, 19.495, 12.975], [0.242, 1.904, 13.066], [4.406, 8.606, 13.057], [1.308, 15.31, 13.062], [3.129, 1.235, 13.327], [0.026, 7.926, 13.32], [4.203, 14.638, 13.323], [2.068, 22.659, 15.627], [5.692, 22.727, 15.808], [3.833, 25.576, 15.753], [1.962, 28.476, 15.898], [7.502, 25.574, 15.651], [5.638, 28.47, 15.817], [3.8, 31.329, 15.552], [1.871, 34.204, 15.893], [7.413, 31.345, 15.598], [5.496, 34.206, 15.854], [3.663, 37.042, 15.541], [3.872, 19.82, 15.78], [7.296, 37.079, 15.711], [7.466, 19.84, 15.874], [2.12, 20.391, 18.54], [5.734, 20.444, 18.6], [3.874, 23.288, 18.536], [2.056, 26.157, 18.544], [7.6, 23.288, 18.515], [5.712, 26.12, 18.521], [3.825, 29.025, 18.566], [1.981, 31.848, 18.484], [7.443, 29.05, 18.617], [5.582, 31.856, 18.449], [3.749, 34.779, 18.579], [1.944, 37.612, 18.454], [7.34, 34.769, 18.596], [5.514, 37.63, 18.472], [2.052, 22.562, 21.216], [5.685, 22.562, 21.216], [3.837, 25.434, 21.216], [1.989, 28.306, 21.216], [7.47, 25.434, 21.216], [5.622, 28.306, 21.216], [3.774, 31.179, 21.216], [1.926, 34.051, 21.216], [7.407, 31.179, 21.216], [5.559, 34.051, 21.216], [3.711, 36.923, 21.216], [3.9, 19.69, 21.216], [7.344, 36.923, 21.216], [7.533, 19.69, 21.216], [2.073, 20.647, 23.974], [5.706, 20.647, 23.974], [3.858, 23.519, 23.974], [2.01, 26.392, 23.974], [7.491, 23.519, 23.974], [5.643, 26.392, 23.974], [3.795, 29.264, 23.974], [1.947, 32.136, 23.974], [7.428, 29.264, 23.974], [5.58, 32.136, 23.974], [3.732, 35.008, 23.974], [1.884, 37.881, 23.974], [7.365, 35.008, 23.974], [5.517, 37.881, 23.974]]}, "run_times": ["search of a film's placings with PET-MAD (164 atoms): 128 s on 16 vCPUs (AMD EPYC).", "r²SCAN+rVV10 relaxation of a slab, 5 runs (56 to 164 atoms): 105 to 1,195 s each on 16 vCPUs (AMD EPYC, Intel Xeon).", "r²SCAN+rVV10 levels of a slab (164 atoms): 300 s on 16 vCPUs (Intel Xeon)."]}